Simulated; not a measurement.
{"step": "RuCl4* + B* → RuCl3* + BCl*", "covered_by": "B*, 24 in the cell, or 23.6 a nm²", "face": "Ru(0001)", "about": "Part of a network of reactions for the thermal atomic layer deposition of Ru on itself. The slab was cut from the crystal at rev-vdW-DF2's lattice (a = 2.711, c = 4.276 Å), and is 6.4 Å thick, with its lowest 50% of atoms held. In rev-vdW-DF2's tests of this slab with Cl, CO and an adatom, a finer k-mesh than the energies' moved an energy of adsorption by up to 0.01 eV (0.5%), a wider cell (where the site was the same) by 0.01 eV (0.6%), and more held layers by 0.07 eV (3.3%), where the percentages are of those energies' mean size.", "method": "Plane-wave PAW DFT in our DFT code. rev-vdW-DF2 made the structures and vibrations, from starts that learned potentials proposed, and r²SCAN+rVV10, optB88-vdW and RPBE are single points on those structures. optB88-vdW is close kin to rev-vdW-DF2, so their agreement shows little. RPBE has no dispersion, so it binds large fragments too weakly, to the slab and to each other. A star marks what is adsorbed. Energies are electronic, with no zero-point energy unless they say so. PET-MAD ran with D3 dispersion. The slab is Ru64, with its lowest 32 atoms held, in a cell of 1.02 nm² by 25 Å, with a dipole correction. Its k-mesh is 2×2 shifted for structures and 3×3 shifted for energies, which are extrapolated from a Gaussian smearing of 0.2 eV. Each energy had a search for lower electronic states. rev-vdW-DF2's also tested for a magnet, and the other methods have spin only where it found one. In a bond or a structure the slab's atoms are marked (s) and the layer's (l), and z is from the slab's highest atom under the layer alone. Atoms count as bonded within 1.22 times the sum of their covalent radii plus 0.1 Å, and hollows of different stacking aren't told apart. Wavenumbers are with the slab held still, so by the reduced mass the stretch of a bond to one of its atoms is too low, by up to about half where that atom is much the lighter. The layer is held still too, so the stretch of a heavy atom's bond to one of its light atoms can be several times too low. The layer serves as the surface. Its atoms stay near their places in the lowest arrangement found in which all touch the slab, and none of the slab's moves by over about 1.8 Å. Each energy is taken against that layer alone. Whatever the equation names is added to the whole layer. Whether such a layer would form, or last at a process's temperature, isn't tested here. Each reactant and product is at its lowest found, in a cell of its own with the whole layer.", "the_layer_alone_in_rev-vdW-DF2": {"copies_by_their_bonds": {"B to 3 Ru": 14, "B to 2 Ru": 7, "B to 1 Ru": 3}, "contacts_of_bonding_length_between_copies": {"B–B": 40}}, "search": "The learned potential PET-MAD began 18 scans and 40 guesses with the bonds half made, and refined the lowest. Another search began from a low pose of RuCl4* that DFT had relaxed. DFT tried only the lowest few paths, and a lower one may exist. Moves between sites are taken to be faster than the step.", "known_errors": ["Against 15 barriers of small molecules on Ru, Rh, Ir and NiAl, derived from measurements (three are those of functionals that match molecular beams, one of them RPBE), the mean absolute error was 0.41 eV (46% of the mean size) in rev-vdW-DF2, 0.50 (55%) in r²SCAN+rVV10, 0.35 (39%) in optB88-vdW and 0.16 (18%) in RPBE. On average rev-vdW-DF2 put the 7 from the gas 0.56 eV (77%) too low, the 5 splittings on the surface 0.29 eV (31%) too low and the 3 recombinations 0.28 eV (22%) too high. In rev-vdW-DF2, 29 differences between them of over 0.2 eV (0.87 on average) were 58% off, and 86% had the right sign. So rev-vdW-DF2 missed our pass mark (0.2 eV and 25%, with differences under 50% off and 85% right in sign). RPBE met it. Trends between faces are barely tested. No measured case had a halogen, a precursor or a large ligand, or was on Mo or a silicide.", "In all 26 whole reactions that were checked against tabulated enthalpies (of metal halides, carbonyls and RuO₄), all four methods put the way from the gaseous precursor to the film too far uphill, by a mean 1.6 to 1.9 eV a molecule (47% to 57% of the mean size). Their spread doesn't show this error, and how it's shared among the steps is unknown.", "That check is of clean faces. Among spectators only two values were checked, water's binding among O on Ru and CO's barrier to burning among O on Rh (with 0.44 of a layer, against the measured 0.5), and the mean absolute error was 0.18 eV (20% of the mean size) in rev-vdW-DF2, 0.33 (37%) in r²SCAN+rVV10, 0.18 (21%) in optB88-vdW and 0.27 (30%) in RPBE. These are too few for a pass.", "A lower arrangement may exist. A fragment that is no step's reactant has seldom had such a start.", "Of 161 random states and tops on covered faces, a search twice as long from another seed found one lower by over 0.1 eV for 29 (18%), by 1.12 eV at most, and only a higher one for 25. It found one for 1 of the 2 that had none.", "In 14 random cases with no spin in the narrower cells, VASP's r²SCAN+rVV10 gave the saddles' heights over their two ends within 0.008 eV of this program's on average (1.0% of their mean size), and 0.04 eV at worst."], "outcome": "On the lowest proposed path DFT found no saddle, and its start relaxed straight to the products. The top is no stationary point: DFT relaxed it with its reacting coordinates held where PET-MAD's path was highest, and with springs on any other bond within the adsorbate that was about to part.", "top_above_the_reactants_eV": {"covered": {"rev-vdW-DF2": 0.78, "r²SCAN+rVV10": 0.83, "optB88-vdW": 0.64, "RPBE": 0.72, "range": "0.19 eV, 26% of their mean size (0.19 eV without RPBE)"}, "clean": {"rev-vdW-DF2": 0.64, "r²SCAN+rVV10": 0.7, "optB88-vdW": 0.64, "RPBE": 0.63}}, "rates": {"about": "By transition-state theory, at kT/h over the highest in free energy of the top and the two sides, with no tunnelling, diffusion or count of equivalent paths. Where two fragments meet, a constant is per site, and is to be multiplied by both coverages. The adsorbate's atoms vibrate harmonically on a rigid slab, with imaginary modes and those under 50 cm⁻¹ raised to that, which understates the entropy of what is loosely bound. They leave out the layer's own vibrations and the entropy of its arrangements. The products apart have no energy here, so no rise to them is counted.", "°C": [200, 300, 400], "forward": {"rev-vdW-DF2_zero_point_change_to_the_top_eV": -0.03, "rev-vdW-DF2_prefactor_over_the_top_at_300_°C_per_s": "1.1e+13", "log10_rate_constant_per_s": {"rev-vdW-DF2": [5.0, 6.5, 7.5], "r²SCAN+rVV10": [4.5, 6.0, 7.1], "optB88-vdW": [6.5, 7.7, 8.5], "RPBE": [5.6, 6.9, 7.9], "range": [2.0, 1.7, 1.4], "range_without_RPBE": [2.0, 1.7, 1.4]}}}, "in_rev-vdW-DF2": {"apart": {"RuCl4*": "Ru to 4 B; Cl to 1 B (×3)", "B*": "B to 4 B and 2 Ru", "BCl*": "B to 4 B"}, "along_the_path": {"top": {"eV_against_the_top_on_the_structures_mesh": 0.0, "parting_Ru1–Cl2_Å": 2.36, "forming_Cl2–B6_Å": 2.59, "bonded": "Ru to 4 B; Cl to 1 B (×2); B to 4 B and 1 Ru"}, "after": {"eV_against_the_top_on_the_structures_mesh": -1.96, "parting_Ru1–Cl2_Å": 4.05, "forming_Cl2–B6_Å": 1.79, "bonded": "Ru to 4 B; Cl to 1 B (×2); B to 4 B and 1 Ru"}}, "at_the_top": {"bonds_to_the_slab_Å": {"Ru1–B(l)": [2.1, 2.16, 2.28, 2.33], "Cl3–B(l)": [1.8], "Cl4–B(l)": [1.88], "B6–B(l)": [1.64, 1.72, 1.76, 2.09], "B6–Ru(s)": [2.66]}, "own_bonds_Å": {"Ru1–Cl2": 2.36, "Ru1–Cl3": 2.7, "Ru1–Cl4": 2.69, "Ru1–Cl5": 2.31, "Ru1–B6": 2.08}, "bader_charge_e": -1.34, "bader_charges_e": {"Ru1": 0.53, "Cl2": -0.43, "Cl3": -0.59, "Cl4": -0.54, "Cl5": -0.4, "B6": 0.09}, "work_function_eV": {"the_layer_alone": 5.31, "with_it": 6.1}, "wavenumbers_cm-1": "105i 67 73 99 112 131 136 145 183 187 208 243 297 323 345 376 574 831", "structure_Å": "Ru1 0.00 0.00 3.22; Cl2 -1.63 0.73 4.76; Cl3 1.50 -1.89 4.43; Cl4 -1.83 -1.98 3.09; Cl5 1.31 1.78 3.89; B6 -1.38 1.19 2.22; B(l) 1.82 -0.27 1.80; B(l) -1.15 -0.22 1.26; B(l) 0.41 0.68 1.27; B(l) 1.19 -1.72 2.66; B(l) -2.06 -2.74 1.39; Ru(s) -0.71 1.37 -0.35; B(l) -2.08 2.19 1.13; B(l) -2.84 0.55 1.47"}}, "notes": ["The equation's B* is a further atom on the whole layer, which is often bound more weakly than the layer's own, and its coverage isn't the layer's. Handing the same piece to the layer's own atoms is another step, the plain splitting."], "doubts": ["Some of these results are doubtful; see the notes after them."], "notes_on_the_results": {"doubts": ["RuCl4* moves an atom of the slab or the layer by 1.35 Å, so it doesn't simply lie on the face as that was cut.", "RuCl4* is 0.46 eV higher in rev-vdW-DF2 in the lowest pose found with no bond past the usual limit.", "In rev-vdW-DF2 1 of 6 starts of RuCl4* didn't stay as they were. The lowest of those became RuCl3* + Cl*, 0.08 eV below the given state, which may be short-lived.", "On PET-MAD 47 of 112 starts of RuCl4* on the clean face broke up, so it may split as it lands. Its state is only the lowest that stayed whole.", "B* moves an atom of the slab or the layer by 1.0 Å, so it doesn't simply lie on the face as that was cut.", "BCl* moves an atom of the slab or the layer by 0.92 Å, so it doesn't simply lie on the face as that was cut.", "The top moves an atom of the slab or the layer by 1.48 Å, so it doesn't simply lie on the face as that was cut.", "Another path has a saddle in rev-vdW-DF2, at +0.71 eV from this top.", "On the clean face, past the top the new bond has formed, but the products are still joined. DFT didn't follow the rest of the way, so the barrier may be too low."]}, "run_times": ["a search for a fragment's layers with the learned potential PET-MAD (88 atoms): 1,464 s on 16 vCPUs (AMD EPYC).", "anneals by molecular dynamics, and relaxations with a learned potential, and not DFT (88 atoms): 87 s on one shared H100.", "relaxations with a learned potential, and not DFT (88 atoms): 2 s on one shared H100.", "rev-vdW-DF2 relaxation of a slab in our DFT code, 5 runs (88 atoms): 61 to 137 s each on 16 vCPUs (AMD EPYC).", "rev-vdW-DF2 single point on a slab in our DFT code, with a search for lower electronic states, 4 runs (88 to 94 atoms): 57 to 1,029 s each on 16 vCPUs (AMD EPYC, Intel Xeon).", "a search for a fragment's poses with the learned potential PET-MAD (93 atoms): 1,142 s on 16 vCPUs (AMD EPYC).", "a search for a step's saddles with the learned potential PET-MAD, 2 runs (94 atoms): 1,760 to 2,544 s each on 16 vCPUs (AMD EPYC, Intel Xeon).", "rev-vdW-DF2 search for a saddle and its ends in our DFT code, with the learned potential PET-MAD choosing the steps, 2 runs (94 atoms): 1,505 to 2,418 s each on 16 vCPUs (AMD EPYC, Intel Xeon).", "r²SCAN+rVV10 single point on a slab in our DFT code, with a search for lower electronic states, 2 runs (88 to 94 atoms): 208 to 493 s each on 16 vCPUs (AMD EPYC, Intel Xeon).", "optB88-vdW single point on a slab in our DFT code, with a search for lower electronic states, 2 runs (88 to 94 atoms): 52 to 136 s each on 16 vCPUs (Intel Xeon).", "RPBE single point on a slab in our DFT code, with a search for lower electronic states, 2 runs (88 to 94 atoms): 123 to 175 s each on 16 vCPUs (Intel Xeon).", "rev-vdW-DF2 force constants of an adsorbate by finite differences in our DFT code (94 atoms): 788 s on 16 vCPUs (Intel Xeon)."]}